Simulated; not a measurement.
{"formula": "SrMn4S8", "space_group": "R-3m", "property": "magnetic ground state among collinear orders", "method": {"name": "r²SCAN", "program": "dft", "known_error": "On metals of V to Ni other than oxides and halides in our tests, it told rightly whether a magnet has a net moment or is an antiferromagnet in 82 of 96, made strong magnets' net moments 14% too large on average, and gave moments to 13 of 22 that have no magnetic order. Its competing phases and elements may have used any of our builds. Put on one zero, their energies agreed within 0.13 meV per atom in nine of ten, but about one magnetic run in fifty ended in another state."}, "notes": ["The moments are spins alone, and a site's is that within a sphere whose radius is about 0.4 of its atom's shortest bond.", "A label such as Mn1 counts that element's sites, in the structure's order.", "The polarisation is averaged over about 0.1 eV.", "Moments that are too large can reverse the polarisation's sign, as they do in iron.", "In our tests r²SCAN made most magnetic metals' net moments too large, a few by over half. A weak moment can be several times too large, and even a large one may not be real.", "Without a U, r²SCAN can turn an insulating sulfide or selenide with moments into a metal, as r²SCAN did GaV₄S₈ in our tests, though most such metals had no gap in HSE06 either."], "caution": "Some of these results are doubtful; see the notes after them.", "structure": {"cell": {"a": 6.92, "c": 21.363}, "sites": [["Sr", "3a", 0, 0, 0], ["Mn", "3b", 0, 0, 0.5], ["Mn", "9d", 0.5, 0, 0.5], ["S", "6c", 0, 0, 0.2275], ["S", "18h", 0.1715, 0.8285, 0.5614]], "relaxed_in": "r²SCAN", "starting_structure": "a calculated one, made by putting other elements into a structure from the Materials Project or the Crystallography Open Database and relaxing it with the learned potential PET-OMat"}, "values": {"magnetic_order": "ferrimagnetic", "kind_of_order_is_decided_in_this_method": false, "net_moment_μB_per_formula_unit": 4.81, "magnetisation_T": 0.19, "site_moments_μB": {"Mn1": -3.89, "Mn2": 3.09, "S1": -0.11, "S2": -0.08}, "spin_polarisation_at_fermi_level_percent": 17, "list_of_orders": [{"order": "the ground state's order (spins opposed in all of the Mn1–Mn2 pairs at 3.47 Å and all at 7.43 Å)", "energy_meV_per_magnetic_atom": -26}, {"order": "spins opposed in all of the Mn1–Mn2 pairs at 3.47 Å and none at 7.43 Å", "energy_meV_per_magnetic_atom": -23}, {"order": "spins opposed in 2/3 of the Mn1–Mn2 pairs at 3.47 Å and 2/3 at 7.43 Å", "energy_meV_per_magnetic_atom": -11.5}, {"order": "spins opposed in 1/3 of the Mn1–Mn2 pairs at 3.47 Å and 1/3 at 7.43 Å", "energy_meV_per_magnetic_atom": -2.0}, {"order": "parallel spins", "energy_meV_per_magnetic_atom": 0}]}, "ground_state": {"method": "r²SCAN", "program": "dft", "energy_above_hull_meV_per_atom": 35}, "notes_on_the_results": {"notes": ["By their coarse meshes of k-points, the list's energies can be several meV off.", "The magnetic order is undecided, since the lowest states are too close to rank with confidence. One of them has opposed spins and no net moment, and the values are for another. Spins are opposed in all of the Mn1–Mn2 pairs at 3.46 Å and in none of the Mn2–Mn2 pairs at 3.46 Å.", "This is the lowest state found from 12 collinear starts. The list's distances and energies, per Mn, are from rougher runs with fewer k-points, on the structure relaxed from parallel spins. With the two compared states relaxed and with the full k-points, this state lies 29 meV per Mn below parallel spins. The list leaves out further states, from +5.2 up.", "The Mn ions lie on a symmetry axis and, by a rough count from the net moment, may have their d level partly filled. Uniform strains that split it led to no clearly lower state, but no run started from a Jahn–Teller distortion that alternates from ion to ion. So r²SCAN could have missed a gap that needs such a distortion, or an order of the orbitals or charges."]}}